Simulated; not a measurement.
{"formula": "Sc4CSb2N", "space_group": "P-3m1", "property": "optical response and colour of a metal", "method": {"name": "r²SCAN", "program": "dft", "known_error": "In our tests on 21 metals, its reflectance near 633 nm missed the measured one by 4 percentage points in the median, but by 19 to 28 in copper, TiN and AuAl₂, and in an earlier test by 38 in VN."}, "notes": ["The spectrum is that of independent particles, without local fields or spin–orbit coupling. The free electrons' damping isn't calculated, but taken as 0.1 eV. The transitions between bands are smeared by 0.1 eV, and their lifetimes, which would smooth peaks and dips, are left out.", "The lowest plasmon is taken as the first energy at which ε₁ rises through zero with an ε₂ under 2, or under 5 if that zero is sharp. The strongest peak of energy loss can lie far higher. Over 8 eV ε₁ often grazes zero, so the plasmon can be many eV wide, and another zero could have counted. Its energy hasn't been tested against measurement."], "values": {"unscreened_plasma_energy_of_free_electrons_eV": 4.54, "least_unscreened_plasma_energy_over_polarisations_eV": 1.85, "polarisation_of_plasmon_and_onset": "across c", "lowest_plasmon_eV": 14.69, "interband_onset_eV": null, "reflectance_percent": {"450 nm": 45, "550 nm": 50, "633 nm": 60, "650 nm": 61}, "permittivity_at_633_nm": {"ε1": -1.8, "ε2": 11}, "interband_ε2": {"0.5 eV": 48, "0.75 eV": 50, "1 eV": 25, "1.25 eV": 25, "1.5 eV": 16, "2 eV": 10, "3 eV": 9.2, "5 eV": 8.3}, "plasmonic_quality_−ε1/ε2_at_633_nm": 0.17, "colour_CIELAB": {"L*": 77, "a*": 4, "b*": 6, "C*": 7}, "sunlight_absorbed_by_an_opaque_piece_percent": 42, "daylight_through_a_10_nm_film_percent": 33, "width_of_hyperbolic_range_eV": 0.53, "absorption_of_a_small_sphere_in_water_um2_per_um3": {"400 to 700 nm": 21, "700 to 1350 nm": 3.7}, "mean_interband_ε2_from_800_to_2500_nm": 32}, "structure": {"cell": {"a": 3.389, "c": 14.024}, "sites": [["Sc", "2d", "1/3", "2/3", 0.0854], ["Sc", "2d", "1/3", "2/3", 0.417], ["C", "1a", 0, 0, 0], ["Sb", "2d", "1/3", "2/3", 0.7463], ["N", "1b", 0, 0, 0.5]], "relaxed_in": "r²SCAN", "starting_structure": "a calculated one from the Open Quantum Materials Database"}, "ground_state": {"method": "r²SCAN", "program": "dft", "energy_above_hull_meV_per_atom": 125, "magnetic_order": "none"}, "notes_on_the_results": {"notes": ["A reflectance is a flat surface's at normal incidence, and the colour is that of its mirror reflection in daylight. They and ε are means over polarisations. The film is free-standing, and the sunlight is AM1.5G. The sphere is far smaller than the wavelength, and a value for a range is a mean over photon energy.", "The crystal is so anisotropic that the film is calculated from the whole tensor of ε, and not from its mean. The film's value is the daylight that passes through flat grains which are much wider than the wavelength, averaged over all their orientations, for unpolarised light that falls face on. A single crystal 10 nm thick would pass 32 to 38%, depending on its orientation. A film whose grains are far smaller than its thickness would pass 34%, by Bruggeman's effective medium. We haven't tested either model of the grains against a measured film, and grains of a size between them can give a value outside both.", "The free electrons' plasma energy is 4.54 eV (5.4 across c and 1.8 along c). The plasmon is given for light polarised across c, where the crystal conducts best. That polarisation's ε₁ first rises through zero at 3.74 eV, but with an ε₂ of 6.7 that is too damped to count as a plasmon. The lowest zero that is sharp, or has little loss, is the plasmon at 14.69 eV.", "Up to 8 eV, the mean ε₂ of the transitions between bands has a local peak of 51 at 0.4 eV. For light polarised across c, the ε₂ of the transitions between bands is already over 1 at 0.3 eV, the lowest energy that is looked at, so no onset is given. A clear window, in which it stays under 1 just above the plasmon, is looked for only where the plasmon lies under 5 eV.", "At 633 nm, by axis, ε is −10 + 10i across c and 16 + 12i along c. Depending on the polarisation, it reflects 69% across c and 42% along c, a contrast of 27 points.", "The absorption of a small sphere of it in water has no strong, clear peak between 0.5 and 5 eV, but rises to 62 μm² per μm³ by 5 eV. The sphere's plasmon needs ε₁ near −3.5 and a small ε₂.", "From 1.45 eV to 1.98 eV the crystal is hyperbolic: ε₁ is negative for one polarisation and positive for another, and in both larger in size than ε₂. The loss matters least at 1.56 eV, where ε is −24 + 17i across c and 13 + 6.3i along c. Its lower end is set by the negative ε₁, and just beyond it ε is −30 + 30i across c. Its upper end is set by the negative ε₁, and just beyond it ε is −9.6 + 9.6i across c."]}, "run_times": {"this_property": ["r²SCAN single point with independent-particle optics (8 atoms, 441 k-points, 105 bands, k·p interpolation between the k-points): 68 s on 4 vCPUs (AMD EPYC)."]}}